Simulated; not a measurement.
{"capacitor": "A film of polar (Pca2₁) Hf₀.₅Zr₀.₅O₂ (111), 6 cation planes thick, at the polar bulk's lattice, between Pt(111) electrodes, with 1/2 H added for each outermost cation at the top face", "model": "It's a periodic stack at 0 K, which starts as one domain with abrupt, coherent interfaces, though the search may move their outermost anions. One slab of the electrode joins the film's top to the next image's bottom, which shorts the capacitor. The cell's area is 45.3 Å², each plane has 4 of the film's cations, and the electrodes are strained onto it. The alloy is one ordered arrangement, with the same composition in every layer, so its gap can differ from a random alloy's. Unless a change is named, the film starts stoichiometric, with each face ending in a whole plane of O, one for each outermost cation. Its polar axis is at about 55° to its normal. Polarisation is counted from the cubic fluorite's, with every O kept between its two planes of cations.", "method": "Plane-wave PAW DFT in VASP 6.6.1 at 520 eV, with 4 irreducible k-points, Gaussian smearing of 0.15 eV and no spin. For each face the learned potential PET-MAD proposed structures, from a basin-hopping search of the registry and the outermost atoms' places, at one orientation of the electrode. Where it found several low ones, they were ranked by three DFT steps each, in a film of 4 cation planes whose middle was held as in the bulk. The whole stack's atoms and its third cell vector were then relaxed in r²SCAN+rVV10, with PET-MAD proposing the steps. Every other method is a single point on that structure. A barrier is the distance from the Fermi level to the film's band edge, extrapolated to its outermost cations along the straight line of the electrostatic potential at its middle's atoms, whose slope is the field. In a polar (001) fluorite that line is fitted with a tail from each face, which falls to 31% a plane, so its field is the one that the middle would have without the faces' distortions. r²SCAN+rVV10's edges are those of a crystal that repeats the film's middle, on a Γ-centred mesh and without spin–orbit coupling. Each other method's edges are those, moved by its difference from r²SCAN+rVV10 in the bulk. r²SCAN+rVV10, PBEsol, LDA and RPBE, whose gaps are too small, are each self-consistent in the whole stack, as is TASK, whose gap is wider. The values with HSE06's edges keep r²SCAN+rVV10's potential and Fermi level in the stack. The polarisation is the Berry phase of the crystal that repeats the middle, and the displacement field adds the electrons' response to the film's field, by PBEsol's optical permittivity. A layer's offset is null where it lacks a fifth or more of the bulk's anions. A contact is a pair within 1.2 times the sum of its covalent radii, and isn't a bond where anions lie between two metals.", "known_errors": "These ideal interfaces miss our marks against measured ones, which are rough, oxidised and full of defects. Our 52 barriers with HSE06's edges are a mean of 0.6 eV (28%) off, counting three that we couldn't calculate as wholly wrong, and their changes between electrodes 0.47 eV (94%), with 71% of signs right. In GaN the Fermi level always came out too near the valence band, by up to 1.2 eV. In our own tests, HSE06 in the whole stack differed from its edges alone by a mean of 0.15 eV, and by up to 0.7 (25%). An electrode twice as thick moved two stacks' barriers by up to 0.07 eV (3%), and Quantum ESPRESSO matched VASP's PBEsol barriers to a mean of 0.01 eV (under 1%). The barriers' changes on switching also miss our mark. Eight are a mean of 0.7 eV (130%) from measured ones, which is worse than guessing no change. SrRuO₃'s screening length on BaTiO₃ is 2.1 and 3.4 times two measured ones. An electrode twice as thick moved two stacks' changes by 0.05 eV (14 and 10%). The four built-in voltages that we checked against measurements were a mean of 1.3 V (about 190%) off, and two had the wrong sign. These energies have no measured values to be checked against. Faces of nearly the same energy can have very different barriers, and the search can miss a lower one. Between HfO₂, Hf₀.₅Zr₀.₅O₂ and ZrO₂ on one electrode, beyond the usual shift between those films, 30% of the barriers differed by over 0.25 eV (14% of their mean), and the worst by 2.5 eV, which can reverse the change on switching. So such a difference may come from the face that was found, and not from the film or electrode.", "numerical_checks": {"polarised_upwards": "The relaxation took 8 DFT points, and left a largest force of 0.023 eV/Å. A single point with spin ended with no moment over 0.05 µB. A finer k-mesh moves PBEsol's barriers by up to 0.021 eV (0.5% of its gap), and the voltage across the film from -0.205 to -0.195 V (by 5%).", "polarised_downwards": "The relaxation took 6 DFT points, and left a largest force of 0.027 eV/Å. A single point with spin ended with no moment over 0.05 µB. A finer k-mesh moves PBEsol's barriers by up to 0.004 eV (0.1% of its gap), and the voltage across the film from -0.230 to -0.226 V (by 2%)."}, "doubts": ["Some of these results are doubtful; see the notes after them."], "the_film's_bulk": {"lattice": "stress-free", "atoms_in_its_cell": 12, "that_cell's_r²SCAN+rVV10_edges_A": [5.245, 5.035, 5.057], "angles_deg": [90.0, 90.0, 90.0], "gaps_eV": {"r²SCAN+rVV10": 4.59, "PBEsol": 4.03, "LDA": 3.97, "RPBE": 4.14, "TASK": 5.33, "HSE06": 5.75}, "the_polar_phase's_r²SCAN+rVV10_polarisation_across_the_film_uC_per_cm2": 31.9, "its_PBEsol_optical_permittivity": 5.31}, "the_electrodes": {"crystal": "fcc Pt", "face": "Pt(111)", "r²SCAN+rVV10_bulk_a_b_c_A": [3.935, 3.935, 3.935], "principal_strains_to_fit_the_film_percent": [-0.5, -3.1], "atomic_planes": 5, "atoms_in_its_first_plane": {"Pt": 7}}, "on_switching": {"about": "Each polarity has its own lowest interfaces, so these include any change in their bonding or registry, which a real electrode may not follow. The effective screening length is ε₀ times the barrier's change over the displacement field's, and is negative where that bonding outweighs the imperfect screening.", "the_bottom_electrode": {"electron_barrier_with_the_polarisation_pointing_away_less_towards_it_eV": {"r²SCAN+rVV10": 0.06, "PBEsol": 0.05, "LDA": 0.06, "RPBE": 0.05, "TASK": 0.09, "the_methods_agree_in_sign": "too close to tell", "PBEsol_on_a_finer_k-mesh": 0.06}, "r²SCAN+rVV10_effective_screening_length_A": 0.008}, "the_top_electrode": {"electron_barrier_with_the_polarisation_pointing_away_less_towards_it_eV": {"r²SCAN+rVV10": -0.08, "PBEsol": -0.08, "LDA": -0.08, "RPBE": -0.08, "TASK": -0.06, "the_methods_agree_in_sign": "yes", "PBEsol_on_a_finer_k-mesh": -0.09}, "r²SCAN+rVV10_effective_screening_length_A": -0.011}, "built-in_voltage_as_the_top's_electron_barrier_less_the_bottom's_interpolated_to_no_displacement_field_V": {"r²SCAN+rVV10": -0.24, "PBEsol": -0.22, "LDA": -0.22, "RPBE": -0.23, "TASK": -0.28, "the_methods_agree_in_sign": "yes"}, "mean_of_the_two_electron_barriers_upwards_less_downwards_eV": {"r²SCAN+rVV10": 0.07, "PBEsol": 0.06, "LDA": 0.07, "RPBE": 0.06, "TASK": 0.07, "the_methods_agree_in_sign": "yes"}, "energy_polarised_upwards_less_downwards_J_per_m2": {"r²SCAN+rVV10": 0.06, "PBEsol": 0.09, "LDA": 0.07, "RPBE": 0.07, "the_methods_agree_in_sign": "yes", "PBEsol_on_a_finer_k-mesh": 0.11}, "r²SCAN+rVV10_voltage_on_the_top_electrode_that_would_make_both_equally_stable_to_first_order_V": -0.09}, "what_the_change_does": {"about": "These are against the same capacitor with no change. The changed face was searched afresh, so they include any change in its reconstruction or registry, which can outweigh a small change's own effect. The H comes from H₂ at 0 K, with no zero-point energy or correction of the molecule's binding.", "without_the_change": "It stays polar, with 100% of the bulk's polarisation across its middle.", "polarised_upwards": {"outcome": "It stays polar, with 94% of the bulk's polarisation across its middle.", "shift_of_the_top's_electron_barrier_eV": {"r²SCAN+rVV10": -0.25, "PBEsol": -0.22, "LDA": -0.22, "RPBE": -0.23, "TASK": -0.3, "the_methods_agree_in_sign": "yes"}, "energy_of_the_change_eV_for_each_atom_added": {"r²SCAN+rVV10": -0.07, "PBEsol": -0.25, "LDA": -0.42, "RPBE": 0.15, "the_methods_agree_in_sign": "no", "PBEsol_on_a_finer_k-mesh": -0.28}}, "polarised_downwards": {"outcome": "It stays polar, with 106% of the bulk's polarisation across its middle.", "shift_of_the_top's_electron_barrier_eV": {"r²SCAN+rVV10": -0.32, "PBEsol": -0.28, "LDA": -0.29, "RPBE": -0.29, "TASK": -0.37, "the_methods_agree_in_sign": "yes"}, "energy_of_the_change_eV_for_each_atom_added": {"the_methods_agree_in_sign": "too close to tell", "PBEsol_on_a_finer_k-mesh": -0.44}}}, "polarised_upwards": {"outcome": "It stays polar, with 94% of the bulk's polarisation across its middle.", "between_the_outermost_cation_planes_A": 14.73, "barriers_at_the_bottom_and_top_eV": {"HSE06's edges on r²SCAN+rVV10's line-up": {"for_electrons": [2.81, 2.58], "for_holes": [2.93, 3.17]}, "r²SCAN+rVV10": {"for_electrons": [2.39, 2.15], "for_holes": [2.2, 2.43]}, "PBEsol": {"for_electrons": [2.09, 1.89], "for_holes": [1.93, 2.13]}, "LDA": {"for_electrons": [2.04, 1.83], "for_holes": [1.93, 2.14]}, "RPBE": {"for_electrons": [2.15, 1.94], "for_holes": [1.99, 2.2]}, "TASK": {"for_electrons": [2.86, 2.56], "for_holes": [2.46, 2.76]}, "PBEsol_on_a_finer_k-mesh": {"for_electrons": [2.1, 1.91], "for_holes": [1.92, 2.11]}}, "upward_field_in_the_film_MV_per_cm": {"r²SCAN+rVV10": -1.6, "PBEsol": -1.4, "LDA": -1.4, "RPBE": -1.4, "TASK": -2.0}, "r²SCAN+rVV10_in_the_middle": {"upward_polarisation_of_its_structure_at_no_field_uC_per_cm2": 29.9, "upward_displacement_field_uC_per_cm2": 29.2, "strain_across_the_film_percent": -0.1}, "r²SCAN+rVV10_cation_planes_from_the_bottom": {"height_A": [0.0, 2.94, 5.89, 8.84, 11.79, 14.73], "cations'_offset_above_their_layer's_anions_A": [0.12, 0.16, 0.16, 0.16, 0.16, 0.25], "that_offset_in_the_bulk_A": [0.17, 0.17, 0.17, 0.17, 0.17, 0.17], "states_at_the_Fermi_level_per_eV_and_cation": [0.03, 0.002, 0.00012, 0.00013, 0.0023, 0.038], "nearest_phase_of_each_layer": ["polar upwards", "polar upwards", "polar upwards", "polar upwards", "polar upwards", "polar upwards, but distorted"], "cations'_mean_Bader_charge_e": [2.63, 2.67, 2.67, 2.67, 2.67, 2.58]}, "r²SCAN+rVV10_interfaces": {"bottom": {"outermost_cations_to_the_electrode's_first_plane_A": 3.01, "that_plane's_buckling_A": 0.15, "outermost_non-metals'_heights_beyond_those_cations_A": {"O": [0.46, 0.78, 0.89, 1.08]}, "contacts_from_the_film_to_the_electrode": [{"pair": "O–Pt", "per_nm2": 6.6, "shortest_and_mean_A": [2.02, 2.11]}, {"pair": "Hf–Pt", "per_nm2": 13.3, "shortest_and_mean_A": [3.04, 3.45]}, {"pair": "Zr–Pt", "per_nm2": 8.8, "shortest_and_mean_A": [3.1, 3.33]}], "Bader_charge_of_the_electrode's_nearer_half_e_per_nm2": 0.38, "outermost_non-metals'_mean_Bader_charges_e": {"O": -1.21}, "search": "Of 192 structures relaxed on PET-MAD, no other was distinct and low enough to try in DFT."}, "top": {"outermost_cations_to_the_electrode's_first_plane_A": 2.84, "that_plane's_buckling_A": 0.43, "outermost_non-metals'_heights_beyond_those_cations_A": {"H": [1.41, 1.89], "O": [-0.35, 0.41, 0.77, 0.85]}, "contacts_from_the_film_to_the_electrode": [{"pair": "H–Pt", "per_nm2": 6.6, "shortest_and_mean_A": [1.77, 1.83]}, {"pair": "O–Pt", "per_nm2": 4.4, "shortest_and_mean_A": [2.1, 2.13]}, {"pair": "Hf–Pt", "per_nm2": 15.5, "shortest_and_mean_A": [2.93, 3.33]}, {"pair": "Zr–Pt", "per_nm2": 11.0, "shortest_and_mean_A": [3.06, 3.25]}], "bonds_between_non-metals": [{"pair": "O–H", "per_nm2": 2.2, "shortest_and_mean_A": [1.01, 1.01]}], "Bader_charge_of_the_electrode's_nearer_half_e_per_nm2": -2.52, "outermost_non-metals'_mean_Bader_charges_e": {"H": 0.27, "O": -1.27}, "search": "PET-MAD relaxed 192 structures, and DFT tried 4. In J/m² over the chosen one they had 0.07, 0.05, 0.00, 0.00 in r²SCAN+rVV10, roughly, and -0.02, -0.02, -0.00, 0.00 on PET-MAD."}}, "r²SCAN+rVV10_structure": {"formula": "O48Hf12Zr12H2Pt35", "cell_A": [[-3.486, 6.227, 0.0], [-7.27, 0.0, 0.0], [0.874, -1.096, 30.191]], "only_these_atoms_are_printed": "those from 0.7 Å inside the outermost cations' planes to 3.7 Å outside", "atoms_x_y_z_A": "Pt -8.16 4.24 -3.09; Pt -10.18 6.07 -3.07; Pt -5.55 5.14 -3.04; Pt -6.10 2.48 -2.99; Pt -1.48 1.54 -2.97; Pt -4.09 0.69 -2.96; Pt -3.51 3.37 -2.94; O -8.18 4.24 -1.08; O -1.37 1.34 -0.89; O -3.62 3.89 -0.78; O -5.92 0.90 -0.46; O -5.79 5.03 -0.23; Hf -3.84 5.91 -0.18; Zr -7.66 5.94 -0.01; Zr -5.47 2.90 0.01; Hf -1.97 2.97 0.18; O -3.71 1.73 0.55; O -5.29 5.23 14.12; O -8.87 3.30 14.38; Hf -6.97 4.05 14.58; Zr -3.51 3.92 14.68; Zr -1.36 1.07 14.79; Hf -5.13 1.13 14.88; O -10.30 6.01 15.14; O -3.21 1.62 15.50; O -5.31 3.17 15.58; H -10.30 5.88 16.14; H -8.58 3.98 16.62; Pt -7.35 5.14 17.27; Pt -7.91 2.41 17.44; Pt -4.78 6.02 17.61; Pt -2.74 4.23 17.64; Pt -5.34 3.38 17.66; Pt -3.25 1.57 17.66; Pt -5.86 0.70 17.70"}}, "polarised_downwards": {"outcome": "It stays polar, with 106% of the bulk's polarisation across its middle.", "between_the_outermost_cation_planes_A": 14.73, "barriers_at_the_bottom_and_top_eV": {"HSE06's edges on r²SCAN+rVV10's line-up": {"for_electrons": [2.75, 2.5], "for_holes": [2.98, 3.23]}, "r²SCAN+rVV10": {"for_electrons": [2.33, 2.08], "for_holes": [2.25, 2.5]}, "PBEsol": {"for_electrons": [2.04, 1.81], "for_holes": [1.97, 2.2]}, "LDA": {"for_electrons": [1.98, 1.75], "for_holes": [1.97, 2.2]}, "RPBE": {"for_electrons": [2.1, 1.86], "for_holes": [2.02, 2.26]}, "TASK": {"for_electrons": [2.77, 2.5], "for_holes": [2.54, 2.81]}, "PBEsol_on_a_finer_k-mesh": {"for_electrons": [2.04, 1.81], "for_holes": [1.97, 2.19]}}, "upward_field_in_the_film_MV_per_cm": {"r²SCAN+rVV10": -1.7, "PBEsol": -1.6, "LDA": -1.6, "RPBE": -1.6, "TASK": -1.9}, "r²SCAN+rVV10_in_the_middle": {"upward_polarisation_of_its_structure_at_no_field_uC_per_cm2": -33.9, "upward_displacement_field_uC_per_cm2": -34.7, "strain_across_the_film_percent": 0.0}, "r²SCAN+rVV10_cation_planes_from_the_bottom": {"height_A": [0.0, 2.93, 5.88, 8.83, 11.78, 14.73], "cations'_offset_above_their_layer's_anions_A": [-0.24, -0.18, -0.18, -0.18, -0.18, -0.13], "that_offset_in_the_bulk_A": [-0.17, -0.17, -0.17, -0.17, -0.17, -0.17], "states_at_the_Fermi_level_per_eV_and_cation": [0.039, 0.0028, 0.00017, 8.6e-05, 0.0014, 0.024], "nearest_phase_of_each_layer": ["polar downwards, but distorted", "polar downwards", "polar downwards", "polar downwards", "polar downwards", "polar downwards"], "cations'_mean_Bader_charge_e": [2.57, 2.67, 2.67, 2.67, 2.67, 2.63]}, "r²SCAN+rVV10_interfaces": {"bottom": {"outermost_cations_to_the_electrode's_first_plane_A": 2.73, "that_plane's_buckling_A": 0.35, "outermost_non-metals'_heights_beyond_those_cations_A": {"O": [-0.31, 0.56, 0.74, 0.81]}, "contacts_from_the_film_to_the_electrode": [{"pair": "O–Pt", "per_nm2": 6.6, "shortest_and_mean_A": [2.06, 2.13]}, {"pair": "Hf–Pt", "per_nm2": 13.3, "shortest_and_mean_A": [2.8, 3.24]}, {"pair": "Zr–Pt", "per_nm2": 15.5, "shortest_and_mean_A": [2.86, 3.31]}], "Bader_charge_of_the_electrode's_nearer_half_e_per_nm2": -1.74, "outermost_non-metals'_mean_Bader_charges_e": {"O": -1.23}, "search": "PET-MAD relaxed 192 structures, and DFT tried 3. In J/m² over the chosen one they had 0.00, 0.00, 0.25 in r²SCAN+rVV10, roughly, and -0.01, 0.00, 0.18 on PET-MAD."}, "top": {"outermost_cations_to_the_electrode's_first_plane_A": 3.23, "that_plane's_buckling_A": 0.17, "outermost_non-metals'_heights_beyond_those_cations_A": {"H": [1.58, 1.73], "O": [0.58, 0.67, 0.95, 1.14]}, "contacts_from_the_film_to_the_electrode": [{"pair": "H–Pt", "per_nm2": 2.2, "shortest_and_mean_A": [1.56, 1.56]}, {"pair": "O–Pt", "per_nm2": 4.4, "shortest_and_mean_A": [2.04, 2.13]}, {"pair": "Zr–Pt", "per_nm2": 6.6, "shortest_and_mean_A": [3.3, 3.43]}, {"pair": "Hf–Pt", "per_nm2": 11.0, "shortest_and_mean_A": [3.32, 3.55]}], "bonds_between_non-metals": [{"pair": "O–H", "per_nm2": 2.2, "shortest_and_mean_A": [1.01, 1.01]}], "Bader_charge_of_the_electrode's_nearer_half_e_per_nm2": -0.26, "outermost_non-metals'_mean_Bader_charges_e": {"H": 0.24, "O": -1.25}, "search": "PET-MAD relaxed 192 structures, and DFT tried 4. In J/m² over the chosen one they had 0.00, 0.05, 0.06, 0.02 in r²SCAN+rVV10, roughly, and 0.00, 0.02, 0.02, 0.03 on PET-MAD."}}, "r²SCAN+rVV10_structure": {"formula": "O48Hf12Zr12H2Pt35", "cell_A": [[-3.486, 6.227, 0.0], [-7.27, 0.0, 0.0], [-3.074, -1.069, 30.171]], "only_these_atoms_are_printed": "those from 0.7 Å inside the outermost cations' planes to 3.7 Å outside", "atoms_x_y_z_A": "Pt -5.46 2.89 -2.86; Pt -8.12 2.00 -2.82; Pt -6.06 0.23 -2.79; Pt -7.55 4.70 -2.79; Pt -2.87 3.79 -2.69; Pt -4.90 5.63 -2.68; Pt -3.45 1.15 -2.51; O -5.67 2.76 -0.81; O -7.76 4.44 -0.74; O -4.21 6.02 -0.56; Zr -9.66 4.86 -0.07; Hf -5.84 4.76 -0.04; Zr -7.50 1.87 -0.03; Hf -3.99 1.86 0.15; O -2.09 2.60 0.31; O -5.70 0.66 0.58; O -7.25 4.17 14.19; Hf -1.76 2.90 14.63; Zr -5.57 2.90 14.68; Zr -6.86 6.20 14.71; O -5.19 0.85 14.87; Hf -10.58 6.20 14.91; O -5.05 4.96 15.30; O -7.35 1.95 15.40; O -9.60 4.55 15.68; O -2.81 1.60 15.87; H -4.99 4.81 16.31; H -7.35 4.84 16.46; Pt -2.45 4.24 17.87; Pt -5.05 3.35 17.90; Pt -3.00 1.59 17.90; Pt -7.05 5.18 17.95; Pt -5.64 0.70 18.00; Pt -7.62 2.49 18.04; Pt -4.40 6.07 18.04"}}, "notes_on_the_results": {"doubts": ["With the film polarised upwards, the bottom electrode's planes 1 and 2, counted from the film, slid over the next by up to 0.7 Å, out of its crystal's stacking.", "With the film polarised upwards, the top electrode's planes 1 and 2, counted from the film, slid over the next by up to 0.6 Å, out of its crystal's stacking.", "In the capacitor that it's compared with, the bottom electrode's planes 1 and 2, counted from the film, slid over the next by up to 0.7 Å, out of its crystal's stacking.", "In the capacitor that it's compared with, the top electrode's planes 1 and 2, counted from the film, slid over the next by up to 0.7 Å, out of its crystal's stacking."]}, "run_times": ["r²SCAN+rVV10 relaxation of the film's bulk crystal in VASP (12 atoms): 830 s on 32 vCPUs (AMD EPYC).", "r²SCAN+rVV10, PBEsol, LDA, RPBE, TASK band edges of the film's bulk crystal in VASP (12 atoms): 117 s on 32 vCPUs (AMD EPYC).", "HSE06 band edges of the film's bulk crystal in VASP (12 atoms): 3,415 s on 32 vCPUs (AMD EPYC).", "r²SCAN+rVV10 Berry phases and PBEsol optical permittivity of the film's bulk crystal in VASP (12 atoms): 938 s on 32 vCPUs (AMD EPYC).", "r²SCAN+rVV10 relaxation of an electrode's bulk crystal in VASP (4 atoms): 309 s on 16 vCPUs (AMD EPYC).", "r²SCAN+rVV10 relaxation and single points of a molecule in VASP (2 atoms): 117 s on 16 vCPUs (AMD EPYC).", "search for an interface's structure with the learned potential PET-MAD, 4 runs (71 to 73 atoms): 346 to 566 s each on 32 vCPUs (AMD EPYC, Intel Xeon).", "first relaxation of a capacitor with the learned potential PET-MAD, 14 runs (83 to 109 atoms): 13 to 21 s each on 8 vCPUs (AMD EPYC, Intel Xeon).", "r²SCAN+rVV10 relaxation of a capacitor in VASP, with steps from PET-MAD, 16 runs (83 to 109 atoms): 983 to 5,042 s each on 32 vCPUs (AMD EPYC, Intel Xeon).", "r²SCAN+rVV10 single point of a capacitor in VASP, with Bader charges by critic2, 3 runs (107 to 109 atoms): 746 to 1,071 s each on 32 vCPUs (AMD EPYC, Intel Xeon).", "PBEsol, LDA, RPBE single points of a capacitor in VASP, 3 runs (107 to 109 atoms): 906 to 1,374 s each on 32 vCPUs (AMD EPYC, Intel Xeon).", "PBEsol single point of a capacitor in VASP, 3 runs (107 to 109 atoms): 806 to 1,084 s each on 32 vCPUs (Intel Xeon).", "r²SCAN+rVV10 single point of a capacitor with spin in VASP, 3 runs (107 to 109 atoms): 2,119 to 2,312 s each on 32 vCPUs (AMD EPYC, Intel Xeon).", "TASK single point of a capacitor in VASP, 3 runs (107 to 109 atoms): 1,055 to 1,259 s each on 32 vCPUs (AMD EPYC, Intel Xeon).", "r²SCAN+rVV10 band edges and Berry phase of a crystal that repeats the film's middle in VASP, 3 runs (12 atoms): 81 to 121 s each on 32 vCPUs (AMD EPYC)."]}